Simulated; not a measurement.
{"material": "amorphous Ta₆₃Si₂₄Ti₁₃ oxide", "nominal_atomic_percent": {"O": 69.83, "Si": 7.24, "Ta": 19.0, "Ti": 3.92}, "how_its_cells_were_made": "The learned potential PET-MAD-S 1.6 cooled 6 melts of about 98 atoms (starting temperature 3700 to 4400 K) at 81 to 98 K/ps, with its pressure corrected to DFT's, to 45% of their starting temperature, and then to 300 K in a few ps. VASP, in r²SCAN+rVV10 without spin, then relaxed each glass's atoms and volume at 0 K. Springs kept the hot anions from pairing. So fast a quench leaves more disorder than a real glass has, and the composition may really crystallise or unmix.", "cell": "Number 6 of 6. One cell's values scatter about the glass's.", "atoms_in_the_cell": {"O": 67, "Si": 7, "Ta": 18, "Ti": 4}, "structure": {"method": "A learned potential's quench, last relaxed in r²SCAN+rVV10 by our DFT code.", "cubic_cell_side_angstrom": 11.025, "positions_angstrom": {"O": [[5.4, 4.45, 10.51], [3.3, 0.7, 9.48], [5.85, 2.87, 5.93], [2.61, 5.67, 9.52], [8.94, 7.62, 6.99], [0.67, 0.37, 9.42], [3.31, 4.09, 6.06], [5.51, 9.9, 10.19], [8.01, 1.63, 4.07], [8.06, 10.55, 10.24], [2.49, 1.61, 1.98], [10.47, 8.42, 2.48], [4.33, 6.95, 0.37], [4.6, 6.59, 5.99], [1.81, 5.58, 4.18], [7.08, 10.95, 6.36], [9.76, 2.12, 9.08], [2.35, 8.78, 0.11], [10.54, 3.99, 10.99], [3.31, 3.68, 3.32], [3.19, 8.77, 5.72], [7.15, 1.48, 1.17], [7.95, 7.9, 2.7], [2.02, 6.7, 7.19], [2.89, 0.75, 6.95], [5.61, 6.97, 8.82], [10.58, 1.22, 2.74], [0.59, 10.66, 4.65], [10.28, 5.92, 3.28], [1.82, 7.51, 2.14], [4.36, 4.82, 8.0], [1.35, 9.49, 7.01], [4.27, 7.65, 3.31], [9.39, 10.36, 7.81], [10.45, 9.58, 10.62], [4.44, 9.88, 1.8], [0.08, 6.96, 10.75], [4.99, 1.1, 3.3], [0.37, 1.79, 7.12], [8.68, 10.4, 2.4], [6.36, 6.14, 1.81], [7.31, 8.82, 8.54], [0.97, 4.16, 6.48], [5.34, 5.03, 4.15], [4.63, 1.87, 0.59], [5.81, 3.61, 2.0], [0.77, 7.83, 5.14], [6.63, 8.21, 6.16], [1.11, 10.24, 1.78], [2.03, 1.67, 4.69], [8.98, 9.27, 4.73], [8.76, 6.13, 0.79], [9.65, 1.34, 0.33], [6.05, 1.74, 9.6], [5.49, 9.77, 4.33], [10.32, 4.71, 8.51], [8.09, 3.49, 10.58], [9.57, 4.08, 5.6], [3.02, 10.5, 3.84], [9.1, 3.19, 2.21], [0.32, 3.47, 3.72], [6.84, 5.33, 6.87], [7.72, 4.83, 3.62], [2.03, 3.21, 8.75], [8.54, 2.3, 6.92], [7.2, 8.15, 0.16], [8.36, 6.22, 9.22]], "Si": [[1.79, 8.04, 6.38], [4.57, 10.56, 3.29], [7.02, 9.32, 10.06], [6.31, 4.91, 2.87], [9.07, 9.0, 3.1], [9.56, 2.76, 10.58], [7.58, 7.1, 1.34]], "Ta": [[4.48, 5.87, 9.78], [9.87, 5.67, 10.32], [1.84, 1.38, 8.41], [5.19, 4.78, 6.02], [9.56, 4.28, 3.71], [8.7, 1.28, 2.24], [9.77, 0.02, 9.52], [3.57, 8.14, 1.56], [0.59, 8.69, 0.76], [10.25, 3.31, 7.24], [7.27, 1.67, 5.78], [2.15, 10.65, 5.62], [2.39, 4.85, 7.73], [6.35, 2.87, 0.08], [7.33, 6.9, 7.83], [8.23, 9.32, 6.47], [1.94, 3.64, 4.62], [1.23, 0.61, 3.0]], "Ti": [[4.88, 8.1, 5.02], [0.79, 6.88, 3.61], [4.82, 0.56, 10.29], [4.1, 2.38, 2.35]]}}, "density": {"method": "The volume that VASP's r²SCAN+rVV10 gave after the learned potential's quench.", "known_error": "It was 4% from the measured density (root mean square) in 45 oxide glasses and dense films.", "g_per_cm3": 5.85}, "thermal_conductivity": {"method": "Calculated by the harmonic theory of Allen and Feldman, in r²SCAN+rVV10 without spin, by our plane-wave PAW DFT code. That relaxed the cell's atoms again at its volume, to 0.003 eV/Å, and found its force constants by perturbation theory, at 500 eV and Γ. They were interpolated to 4×4×4 wavevectors, with the long-ranged forces of the Born charges. A mode's diffusivity sums its couplings to the others by the heat flux, and we gave that sum's delta function a Gaussian's standard deviation of 1.2 meV, which is four spacings of the lower half of the modes. The modes have Bose–Einstein statistics, and the structure is frozen at every temperature. Anharmonicity, the long free paths of sound waves, any electrons' heat and a film's interfaces are left out.", "known_error": "It usually reads low, and it failed its check on films. For about 55 bulk oxide glasses at room temperature, it gave a median 0.8 of the measured value, and 0.65 to 1.1 for eight in ten. About a quarter of those were measured as diffusivities, which we multiplied by our own heat capacities. For 19 oxide and nitride films the median was 0.8 too, but that range was 0.5 to 1.6, and it predicted the changes between one laboratory's films no better than assuming none. In–Zn and In–Ga–Zn oxides read 0.45 to 0.75, and no oxide of Hf or Zr could be checked. Other temperatures are nearly unchecked, and the cold values can be much lower still, as Si₃N₄'s was at 100 K.", "at_300_k_w_per_m_k": 0.626, "along_x_y_and_z_at_300_k_w_per_m_k": [0.574, 0.701, 0.604], "by_temperature_w_per_m_k": {"100 K": 0.326, "150 K": 0.438, "200 K": 0.518, "250 K": 0.579, "300 K": 0.626, "400 K": 0.692, "500 K": 0.733, "600 K": 0.759}}, "dielectric_response": {"method": "Perturbation theory in r²SCAN+rVV10 by our DFT code, on a shifted 2×2×2 mesh, with the ions' part from the harmonic modes at Γ. One soft mode can dominate that part in a cell.", "known_error": "These weren't themselves checked against measurements. In 356 oxide cells both constants were a median 2% above those of a method in VASP, whose static constant erred by about 25% against measured oxides. That one was 1.6 to 1.8 times too high for five of nine films with much La or Zr, and only 0.4 to 0.6 of the four highest measured constants, those of Nb₂O₅, SrTa₂O₆, LaLuO₃ and a bismuth borate.", "electronic_dielectric_constant": 3.84, "static_dielectric_constant": 16.5, "mean_born_charges_e": {"O": -2.33, "Si": 3.77, "Ta": 6.16, "Ti": 4.73}}, "run_times": ["r²SCAN+rVV10 relaxation, perturbation theory with a field and Allen–Feldman sums in our DFT code (96 atoms): 477 s on 16 vCPUs (AMD EPYC)."]}